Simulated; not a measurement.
{"formula": "Sc2SnC", "space_group": "R-3m", "property": "orbital make-up of the electronic states", "method": {"name": "r²SCAN, with Löwdin's projections of the states", "program": "our DFT code", "known_error": "In our tests on 61 crystals, our DFT code and VASP agreed within 0.05 eV on a centre and 1 point on a share nine times in ten, but another choice of orbitals often changes a share by 10 to 60% of itself, and typically moves a centre by 0.1 eV, or by 0.3 for an early metal's d and 0.7 for a metal's p."}, "notes": ["Our DFT code projects the states on free atoms' orbitals, made orthogonal by Löwdin's method, and our own script averages over energy, so counts and shares are approximate.", "A shell's centre is the mean energy of the middle 80% of its filled states, over all its element's atoms, and its marks are the means around their 10% and 90% points. Its count includes its share of the bonds, so a formally empty shell has one too.", "Energies are from the Fermi level, and states are counted down to −17 eV. A shell may have gaps between its marks, so its centre is a mean and needn't be a level. Weight in a distant band can pull a mark far out, and the centre too.", "Densities of states are of both spins, and are converged to about 5%, except beside narrow peaks and in dips. Those at the Fermi level are averaged over about 0.1 eV, so beside a steep edge they take in its tail.", "The rest of the states lies in shells that aren't named, such as most elements' outer s, or in no orbital, as between the atoms. Most metals' empty p shells aren't projected on, so their neighbours' counts and shares take in part of that weight.", "The d shell of Sc is wide enough to take in part of the neighbours' states, so its weight in the filled states and at the Fermi level can be too high.", "These states are calculated without spin–orbit coupling, which would split Sn 5p."], "caution": "The crystal's structure or ground state is in some doubt; see the notes after the results.", "structure": {"cell": {"a": 3.375, "c": 22.225}, "sites": [["Sc", "6c", 0, 0, 0.2211], ["Sn", "3a", 0, 0, 0], ["C", "3b", 0, 0, 0.5]], "relaxed_in": "r²SCAN", "starting_structure": "a calculated one from the Alexandria database"}, "values": {"filled_shells": {"Sc 3d": {"electrons_per_atom": 1.7, "centre_eV": null, "lower_mark_eV": null, "upper_mark_eV": -0.9}, "Sn 5s": {"electrons_per_atom": 1.5, "centre_eV": -7.11, "lower_mark_eV": -9.4, "upper_mark_eV": -3.2}, "Sn 5p": {"electrons_per_atom": 2.9, "centre_eV": -2.4, "lower_mark_eV": null, "upper_mark_eV": -0.9}, "C 2p": {"electrons_per_atom": 3.5, "centre_eV": -2.2, "lower_mark_eV": -3.5, "upper_mark_eV": -1.4}}, "states_at_the_fermi_level_per_eV_per_atom": 0.37, "mean_states_per_eV_per_atom_in_ranges_from_the_fermi_level": {"−1.5 to 0 eV": 0.44, "−0.3 to 0 eV": 0.23, "0 to 0.3 eV": 0.43, "0 to 1.5 eV": 0.4}, "shares_at_the_fermi_level_percent": {"Sc 3d": 72, "Sn 5p": 20, "Sn 5s": 2, "C 2p": 1, "the rest": 4}, "states_at_the_fermi_level_per_eV_per_atom_of_its_element": {"Sc 3d": 0.54, "Sn 5s": 0.03, "Sn 5p": 0.3, "C 2p": 0.019}}, "ground_state": {"method": "r²SCAN", "program": "our DFT code", "energy_above_hull_meV_per_atom": 10, "magnetic_order": "none"}, "notes_on_the_results": {"notes": ["Part of Sc 3d lies far down, among the s bands, which pull its lower mark down to −7.3 eV, and can pull its centre too, which comes out at −2.32 eV, so neither is given as a value.", "Part of Sn 5p lies far down, among the s bands, which pull its lower mark down to −6.3 eV, so that isn't given as a value.", "Within 1.5 eV of the Fermi level the density of states, per eV and atom and averaged over about 0.1 eV, is highest (1.39) at the lower end of that range. Within 1.5 eV of the Fermi level it is lowest (0.14) at −0.60 eV.", "The remaining notes are on the crystal's structure and ground state.", "The crystal lies 10 meV per atom above another structure of this formula, one from OQMD in space group P6_3/mmc."]}, "run_times": {"this_property": ["Our DFT code, r²SCAN single point with density of states (4 atoms, 12×12×12 k-mesh, 23×23×23 k-mesh for the density of states): 15 s on 16 vCPUs (AMD EPYC)."]}}